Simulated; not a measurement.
{"formula": "C2H9N4NaO3S", "space_group": "P-1", "property": "infrared spectrum", "method": {"name": "r²SCAN+rVV10, from the harmonic vibrations at Γ and the Born charges, with the response to a field in r²SCAN", "program": "dft", "known_error": "In our tests of r²SCAN on 200 measured infrared and Raman lines of 41 crystals, half of the frequencies were within 1.6% and nine in ten within 7%, soft ones worst, but no intensity was compared with a measurement."}, "notes": ["By symmetry, the optical modes are 60Ag, seen in Raman spectra alone; and 57Au, seen in infrared spectra alone.", "Only a few kinds of bond are examined in naming a mode's motion, so it may also stretch others.", "The lines are at their harmonic, transverse frequencies. Stability away from Γ wasn't calculated. Intensities are areas, averaged over directions and for a mole of the formula as it's written. A relative one has the largest as 100, and is null where symmetry forbids the line. Only the main shares of the kinetic energy are given.", "Harmonic stretches of bonds to H lie several per cent above the real ones.", "The remaining notes are on the crystal's structure and ground state.", "The gap in r²SCAN+rVV10 is typically 20 to 30% too narrow, by our tests."], "caution": "Some of these results are doubtful; see the notes after them.", "values": {"infrared_active_lines": 57, "strongest_line_cm-1": 3532, "its_intensity_km_per_mol": 1700, "total_intensity_km_per_mol": 9268, "highest_polar_longitudinal_frequency_cm-1": 3640, "lines": [{"frequency_cm-1": 59, "symmetry": "Ag", "relative_intensity": null, "raman_active": true, "kinetic_energy": "N 52%, C 20%", "motion": "shifts C₂H₃N₄S groups"}, {"frequency_cm-1": 62, "symmetry": "Au", "relative_intensity": 0, "raman_active": false, "kinetic_energy": "N 41%, O 25%, Na 18%"}, {"frequency_cm-1": 74, "symmetry": "Ag", "relative_intensity": null, "raman_active": true, "kinetic_energy": "S 43%, O 24%, N 17%"}, {"frequency_cm-1": 83, "symmetry": "Ag", "relative_intensity": null, "raman_active": true, "kinetic_energy": "O 36%, S 25%, N 16%"}, {"frequency_cm-1": 84, "symmetry": "Au", "relative_intensity": 0, "raman_active": false, "kinetic_energy": "N 38%, O 30%"}, {"frequency_cm-1": 86, "symmetry": "Ag", "relative_intensity": null, "raman_active": true, "kinetic_energy": "O 68%", "motion": "shifts H₂O groups"}, {"frequency_cm-1": 91, "symmetry": "Au", "relative_intensity": 1, "raman_active": false, "kinetic_energy": "O 70%", "motion": "shifts H₂O groups"}, {"frequency_cm-1": 106, "symmetry": "Ag", "relative_intensity": null, "raman_active": true, "kinetic_energy": "O 43%, Na 34%"}, {"frequency_cm-1": 109, "symmetry": "Ag", "relative_intensity": null, "raman_active": true, "kinetic_energy": "S 32%, N 23%, O 19%", "motion": "turns C₂H₃N₄S groups"}, {"frequency_cm-1": 110, "symmetry": "Au", "relative_intensity": 1, "raman_active": false, "kinetic_energy": "S 40%, O 20%"}, {"frequency_cm-1": 113, "symmetry": "Ag", "relative_intensity": null, "raman_active": true, "kinetic_energy": "N 45%, C 21%", "motion": "turns C₂H₃N₄S groups"}, {"frequency_cm-1": 123, "symmetry": "Ag", "relative_intensity": null, "raman_active": true, "kinetic_energy": "O 37%, Na 25%, N 18%"}, {"frequency_cm-1": 124, "symmetry": "Au", "relative_intensity": 1, "raman_active": false, "kinetic_energy": "S 26%, O 25%, Na 23%"}, {"frequency_cm-1": 134, "symmetry": "Au", "relative_intensity": 4, "raman_active": false, "kinetic_energy": "Na 33%, N 21%, O 20%"}, {"frequency_cm-1": 138, "symmetry": "Au", "relative_intensity": 1, "raman_active": false, "kinetic_energy": "C 33%, N 32%, H 16%", "motion": "turns C₂H₃N₄S groups"}, {"frequency_cm-1": 148, "symmetry": "Ag", "relative_intensity": null, "raman_active": true, "kinetic_energy": "O 63%, Na 25%", "motion": "shifts H₂O groups"}, {"frequency_cm-1": 157, "symmetry": "Ag", "relative_intensity": null, "raman_active": true, "kinetic_energy": "N 48%, C 16%", "motion": "shifts C₂H₃N₄S groups"}, {"frequency_cm-1": 159, "symmetry": "Au", "relative_intensity": 0, "raman_active": false, "kinetic_energy": "O 73%", "motion": "shifts H₂O groups"}, {"frequency_cm-1": 168, "symmetry": "Ag", "relative_intensity": null, "raman_active": true, "kinetic_energy": "O 35%, N 30%, Na 16%"}, {"frequency_cm-1": 173, "symmetry": "Au", "relative_intensity": 0, "raman_active": false, "kinetic_energy": "O 73%", "motion": "shifts H₂O groups"}, {"frequency_cm-1": 176, "symmetry": "Ag", "relative_intensity": null, "raman_active": true, "kinetic_energy": "O 80%", "motion": "shifts H₂O groups"}, {"frequency_cm-1": 178, "symmetry": "Ag", "relative_intensity": null, "raman_active": true, "kinetic_energy": "O 51%, Na 25%", "motion": "shifts H₂O groups"}, {"frequency_cm-1": 186, "symmetry": "Au", "relative_intensity": 0, "raman_active": false, "kinetic_energy": "O 74%", "motion": "shifts H₂O groups"}, {"frequency_cm-1": 197, "symmetry": "Ag", "relative_intensity": null, "raman_active": true, "kinetic_energy": "O 56%, Na 35%", "motion": "shifts H₂O groups"}, {"frequency_cm-1": 205, "symmetry": "Au", "relative_intensity": 2, "raman_active": false, "kinetic_energy": "O 64%, Na 26%", "motion": "shifts H₂O groups"}, {"frequency_cm-1": 210, "symmetry": "Ag", "relative_intensity": null, "raman_active": true, "kinetic_energy": "O 71%", "motion": "shifts H₂O groups"}, {"frequency_cm-1": 213, "symmetry": "Au", "relative_intensity": 0, "raman_active": false, "kinetic_energy": "O 74%", "motion": "shifts H₂O groups"}, {"frequency_cm-1": 236, "symmetry": "Au", "relative_intensity": 2, "raman_active": false, "kinetic_energy": "O 64%, Na 28%", "motion": "shifts H₂O groups"}, {"frequency_cm-1": 237, "symmetry": "Ag", "relative_intensity": null, "raman_active": true, "kinetic_energy": "N 43%, H 37%", "motion": "bends C₂H₃N₄S groups"}, {"frequency_cm-1": 241, "symmetry": "Ag", "relative_intensity": null, "raman_active": true, "kinetic_energy": "O 75%", "motion": "shifts H₂O groups"}, {"frequency_cm-1": 249, "symmetry": "Au", "relative_intensity": 0, "raman_active": false, "kinetic_energy": "N 42%, H 31%", "motion": "bends C₂H₃N₄S groups"}, {"frequency_cm-1": 252, "symmetry": "Au", "relative_intensity": 0, "raman_active": false, "kinetic_energy": "H 33%, O 20%", "motion": "bends C₂H₃N₄S groups"}, {"frequency_cm-1": 253, "symmetry": "Ag", "relative_intensity": null, "raman_active": true, "kinetic_energy": "O 30%, Na 21%, S 16%"}, {"frequency_cm-1": 261, "symmetry": "Au", "relative_intensity": 1, "raman_active": false, "kinetic_energy": "H 35%, O 29%, Na 16%"}, {"frequency_cm-1": 264, "symmetry": "Ag", "relative_intensity": null, "raman_active": true, "kinetic_energy": "H 39%, O 24%"}, {"frequency_cm-1": 268, "symmetry": "Au", "relative_intensity": 0, "raman_active": false, "kinetic_energy": "H 36%, S 26%, C 19%", "motion": "bends C₂H₃N₄S groups"}, {"frequency_cm-1": 281, "symmetry": "Ag", "relative_intensity": null, "raman_active": true, "kinetic_energy": "H 36%, C 23%, S 19%", "motion": "bends C₂H₃N₄S groups"}, {"frequency_cm-1": 285, "symmetry": "Ag", "relative_intensity": null, "raman_active": true, "kinetic_energy": "O 49%, Na 38%"}, {"frequency_cm-1": 286, "symmetry": "Au", "relative_intensity": 0, "raman_active": false, "kinetic_energy": "O 44%, Na 36%"}, {"frequency_cm-1": 292, "symmetry": "Ag", "relative_intensity": null, "raman_active": true, "kinetic_energy": "N 51%, C 26%", "motion": "bends C₂H₃N₄S groups"}, {"frequency_cm-1": 312, "symmetry": "Au", "relative_intensity": 0, "raman_active": false, "kinetic_energy": "N 55%, C 25%", "motion": "bends C₂H₃N₄S groups"}, {"frequency_cm-1": 387, "symmetry": "Ag", "relative_intensity": null, "raman_active": true, "kinetic_energy": "H 93%", "motion": "turns H₂O groups"}, {"frequency_cm-1": 418, "symmetry": "Au", "relative_intensity": 8, "raman_active": false, "kinetic_energy": "H 81%", "motion": "turns H₂O groups"}, {"frequency_cm-1": 439, "symmetry": "Ag", "relative_intensity": null, "raman_active": true, "kinetic_energy": "N 39%, H 27%, C 21%", "motion": "bends C₂H₃N₄S groups"}, {"frequency_cm-1": 444, "symmetry": "Au", "relative_intensity": 3, "raman_active": false, "kinetic_energy": "N 37%, H 28%, C 19%", "motion": "bends C₂H₃N₄S groups"}, {"frequency_cm-1": 466, "symmetry": "Au", "relative_intensity": 23, "raman_active": false, "kinetic_energy": "H 87%", "motion": "turns H₂O groups"}, {"frequency_cm-1": 472, "symmetry": "Ag", "relative_intensity": null, "raman_active": true, "kinetic_energy": "H 80%", "motion": "turns H₂O groups"}, {"frequency_cm-1": 487, "symmetry": "Ag", "relative_intensity": null, "raman_active": true, "kinetic_energy": "H 96%", "motion": "turns H₂O groups"}, {"frequency_cm-1": 501, "symmetry": "Au", "relative_intensity": 0, "raman_active": false, "kinetic_energy": "H 92%", "motion": "turns H₂O groups"}, {"frequency_cm-1": 535, "symmetry": "Au", "relative_intensity": 2, "raman_active": false, "kinetic_energy": "S 37%, N 31%, H 29%"}, {"frequency_cm-1": 541, "symmetry": "Ag", "relative_intensity": null, "raman_active": true, "kinetic_energy": "S 46%, N 37%", "motion": "bends C₂H₃N₄S groups"}, {"frequency_cm-1": 549, "symmetry": "Au", "relative_intensity": 0, "raman_active": false, "kinetic_energy": "H 75%", "motion": "turns H₂O groups"}, {"frequency_cm-1": 571, "symmetry": "Ag", "relative_intensity": null, "raman_active": true, "kinetic_energy": "H 90%", "motion": "turns H₂O groups"}, {"frequency_cm-1": 611, "symmetry": "Au", "relative_intensity": 12, "raman_active": false, "kinetic_energy": "H 93%", "motion": "turns H₂O groups"}, {"frequency_cm-1": 624, "symmetry": "Ag", "relative_intensity": null, "raman_active": true, "kinetic_energy": "H 94%", "motion": "turns H₂O groups"}, {"frequency_cm-1": 631, "symmetry": "Au", "relative_intensity": 2, "raman_active": false, "kinetic_energy": "H 95%", "motion": "turns H₂O groups"}, {"frequency_cm-1": 632, "symmetry": "Ag", "relative_intensity": null, "raman_active": true, "kinetic_energy": "H 94%", "motion": "turns H₂O groups"}, {"frequency_cm-1": 656, "symmetry": "Ag", "relative_intensity": null, "raman_active": true, "kinetic_energy": "H 94%", "motion": "turns H₂O groups"}, {"frequency_cm-1": 668, "symmetry": "Au", "relative_intensity": 15, "raman_active": false, "kinetic_energy": "H 94%", "motion": "turns H₂O groups"}, {"frequency_cm-1": 688, "symmetry": "Au", "relative_intensity": 5, "raman_active": false, "kinetic_energy": "H 44%, N 37%, C 17%"}, {"frequency_cm-1": 698, "symmetry": "Ag", "relative_intensity": null, "raman_active": true, "kinetic_energy": "H 49%, N 28%, C 20%"}, {"frequency_cm-1": 705, "symmetry": "Au", "relative_intensity": 6, "raman_active": false, "kinetic_energy": "H 52%, N 27%, C 17%"}, {"frequency_cm-1": 707, "symmetry": "Ag", "relative_intensity": null, "raman_active": true, "kinetic_energy": "H 38%, N 34%, C 25%", "motion": "bends C₂H₃N₄S groups"}, {"frequency_cm-1": 723, "symmetry": "Au", "relative_intensity": 2, "raman_active": false, "kinetic_energy": "C 51%, N 34%"}, {"frequency_cm-1": 729, "symmetry": "Ag", "relative_intensity": null, "raman_active": true, "kinetic_energy": "C 48%, N 27%, H 23%"}, {"frequency_cm-1": 732, "symmetry": "Au", "relative_intensity": 1, "raman_active": false, "kinetic_energy": "N 63%, C 28%", "motion": "bends C₂H₃N₄S groups"}, {"frequency_cm-1": 733, "symmetry": "Ag", "relative_intensity": null, "raman_active": true, "kinetic_energy": "N 71%, C 23%", "motion": "bends C₂H₃N₄S groups"}, {"frequency_cm-1": 776, "symmetry": "Au", "relative_intensity": 5, "raman_active": false, "kinetic_energy": "H 90%", "motion": "turns H₂O groups"}, {"frequency_cm-1": 781, "symmetry": "Ag", "relative_intensity": null, "raman_active": true, "kinetic_energy": "H 91%", "motion": "turns H₂O groups"}, {"frequency_cm-1": 1007, "symmetry": "Au", "relative_intensity": 0, "raman_active": false, "kinetic_energy": "N 63%, H 20%, C 17%"}, {"frequency_cm-1": 1007, "symmetry": "Ag", "relative_intensity": null, "raman_active": true, "kinetic_energy": "N 63%, H 22%, C 16%"}, {"frequency_cm-1": 1084, "symmetry": "Au", "relative_intensity": 0, "raman_active": false, "kinetic_energy": "N 68%, H 24%", "motion": "bends C₂H₃N₄S groups"}, {"frequency_cm-1": 1085, "symmetry": "Ag", "relative_intensity": null, "raman_active": true, "kinetic_energy": "N 71%, H 22%", "motion": "bends C₂H₃N₄S groups"}, {"frequency_cm-1": 1136, "symmetry": "Ag", "relative_intensity": null, "raman_active": true, "kinetic_energy": "N 93%"}, {"frequency_cm-1": 1136, "symmetry": "Au", "relative_intensity": 1, "raman_active": false, "kinetic_energy": "N 91%"}, {"frequency_cm-1": 1143, "symmetry": "Ag", "relative_intensity": null, "raman_active": true, "kinetic_energy": "H 74%, C 19%", "motion": "bends C₂H₃N₄S groups"}, {"frequency_cm-1": 1148, "symmetry": "Au", "relative_intensity": 0, "raman_active": false, "kinetic_energy": "H 75%, C 18%", "motion": "bends C₂H₃N₄S groups"}, {"frequency_cm-1": 1196, "symmetry": "Au", "relative_intensity": 9, "raman_active": false, "kinetic_energy": "N 46%, C 42%"}, {"frequency_cm-1": 1201, "symmetry": "Ag", "relative_intensity": null, "raman_active": true, "kinetic_energy": "N 46%, C 42%"}, {"frequency_cm-1": 1251, "symmetry": "Au", "relative_intensity": 2, "raman_active": false, "kinetic_energy": "N 59%, C 25%, H 16%"}, {"frequency_cm-1": 1255, "symmetry": "Ag", "relative_intensity": null, "raman_active": true, "kinetic_energy": "N 58%, C 24%, H 18%"}, {"frequency_cm-1": 1304, "symmetry": "Au", "relative_intensity": 11, "raman_active": false, "kinetic_energy": "N 84%, C 15%", "motion": "stretches N–N"}, {"frequency_cm-1": 1306, "symmetry": "Ag", "relative_intensity": null, "raman_active": true, "kinetic_energy": "N 82%, C 17%", "motion": "stretches N–N"}, {"frequency_cm-1": 1389, "symmetry": "Ag", "relative_intensity": null, "raman_active": true, "kinetic_energy": "N 48%, C 43%"}, {"frequency_cm-1": 1390, "symmetry": "Au", "relative_intensity": 11, "raman_active": false, "kinetic_energy": "N 44%, C 41%, H 15%"}, {"frequency_cm-1": 1399, "symmetry": "Ag", "relative_intensity": null, "raman_active": true, "kinetic_energy": "N 42%, C 33%, H 25%", "motion": "stretches C–N antisymmetrically"}, {"frequency_cm-1": 1402, "symmetry": "Au", "relative_intensity": 2, "raman_active": false, "kinetic_energy": "N 54%, C 32%", "motion": "stretches C–N antisymmetrically"}, {"frequency_cm-1": 1454, "symmetry": "Ag", "relative_intensity": null, "raman_active": true, "kinetic_energy": "H 65%, N 23%", "motion": "bends C₂H₃N₄S groups"}, {"frequency_cm-1": 1459, "symmetry": "Au", "relative_intensity": 1, "raman_active": false, "kinetic_energy": "H 94%", "motion": "bends C₂H₃N₄S groups"}, {"frequency_cm-1": 1462, "symmetry": "Au", "relative_intensity": 3, "raman_active": false, "kinetic_energy": "H 72%, N 16%", "motion": "bends C₂H₃N₄S groups"}, {"frequency_cm-1": 1479, "symmetry": "Ag", "relative_intensity": null, "raman_active": true, "kinetic_energy": "H 96%", "motion": "bends C₂H₃N₄S groups"}, {"frequency_cm-1": 1490, "symmetry": "Au", "relative_intensity": 7, "raman_active": false, "kinetic_energy": "H 90%", "motion": "bends C₂H₃N₄S groups"}, {"frequency_cm-1": 1509, "symmetry": "Ag", "relative_intensity": null, "raman_active": true, "kinetic_energy": "H 89%", "motion": "bends C₂H₃N₄S groups"}, {"frequency_cm-1": 1654, "symmetry": "Ag", "relative_intensity": null, "raman_active": true, "kinetic_energy": "H 93%", "motion": "bends H₂O groups"}, {"frequency_cm-1": 1656, "symmetry": "Au", "relative_intensity": 12, "raman_active": false, "kinetic_energy": "H 94%", "motion": "bends H₂O groups"}, {"frequency_cm-1": 1666, "symmetry": "Ag", "relative_intensity": null, "raman_active": true, "kinetic_energy": "H 94%", "motion": "bends H₂O groups"}, {"frequency_cm-1": 1670, "symmetry": "Au", "relative_intensity": 10, "raman_active": false, "kinetic_energy": "H 93%", "motion": "bends H₂O groups"}, {"frequency_cm-1": 1673, "symmetry": "Au", "relative_intensity": 10, "raman_active": false, "kinetic_energy": "H 93%", "motion": "bends H₂O groups"}, {"frequency_cm-1": 1680, "symmetry": "Ag", "relative_intensity": null, "raman_active": true, "kinetic_energy": "H 93%", "motion": "bends H₂O groups"}, {"frequency_cm-1": 3040, "symmetry": "Au", "relative_intensity": 0, "raman_active": false, "kinetic_energy": "H 98%", "motion": "stretches C–H symmetrically"}, {"frequency_cm-1": 3043, "symmetry": "Ag", "relative_intensity": null, "raman_active": true, "kinetic_energy": "H 98%", "motion": "stretches C–H symmetrically"}, {"frequency_cm-1": 3122, "symmetry": "Au", "relative_intensity": 0, "raman_active": false, "kinetic_energy": "H 90%", "motion": "stretches C–H antisymmetrically"}, {"frequency_cm-1": 3126, "symmetry": "Ag", "relative_intensity": null, "raman_active": true, "kinetic_energy": "H 91%", "motion": "stretches C–H antisymmetrically"}, {"frequency_cm-1": 3148, "symmetry": "Ag", "relative_intensity": null, "raman_active": true, "kinetic_energy": "H 90%", "motion": "stretches C–H antisymmetrically"}, {"frequency_cm-1": 3149, "symmetry": "Au", "relative_intensity": 0, "raman_active": false, "kinetic_energy": "H 90%", "motion": "stretches C–H antisymmetrically"}, {"frequency_cm-1": 3352, "symmetry": "Au", "relative_intensity": 94, "raman_active": false, "kinetic_energy": "H 94%", "motion": "stretches O–H"}, {"frequency_cm-1": 3360, "symmetry": "Ag", "relative_intensity": null, "raman_active": true, "kinetic_energy": "H 94%", "motion": "stretches O–H"}, {"frequency_cm-1": 3514, "symmetry": "Au", "relative_intensity": 29, "raman_active": false, "kinetic_energy": "H 95%", "motion": "stretches O–H"}, {"frequency_cm-1": 3514, "symmetry": "Ag", "relative_intensity": null, "raman_active": true, "kinetic_energy": "H 95%", "motion": "stretches O–H"}, {"frequency_cm-1": 3530, "symmetry": "Ag", "relative_intensity": null, "raman_active": true, "kinetic_energy": "H 95%", "motion": "stretches O–H"}, {"frequency_cm-1": 3532, "symmetry": "Au", "relative_intensity": 100, "raman_active": false, "kinetic_energy": "H 95%", "motion": "stretches O–H"}, {"frequency_cm-1": 3559, "symmetry": "Au", "relative_intensity": 33, "raman_active": false, "kinetic_energy": "H 95%", "motion": "stretches O–H"}, {"frequency_cm-1": 3564, "symmetry": "Ag", "relative_intensity": null, "raman_active": true, "kinetic_energy": "H 94%", "motion": "stretches O–H"}, {"frequency_cm-1": 3581, "symmetry": "Au", "relative_intensity": 81, "raman_active": false, "kinetic_energy": "H 93%", "motion": "stretches O–H antisymmetrically"}, {"frequency_cm-1": 3583, "symmetry": "Ag", "relative_intensity": null, "raman_active": true, "kinetic_energy": "H 94%", "motion": "stretches O–H"}, {"frequency_cm-1": 3632, "symmetry": "Au", "relative_intensity": 25, "raman_active": false, "kinetic_energy": "H 94%", "motion": "stretches O–H"}, {"frequency_cm-1": 3632, "symmetry": "Ag", "relative_intensity": null, "raman_active": true, "kinetic_energy": "H 94%", "motion": "stretches O–H"}]}, "structure": {"cell": {"a": 6.281, "b": 6.847, "c": 9.462, "alpha": 104.78, "beta": 95.85, "gamma": 97.24}, "sites": [["Na", "2i", 0.2335, 0.3918, 0.0243], ["C", "2i", 0.2591, 0.6594, 0.5324], ["C", "2i", 0.3096, 0.0354, 0.6666], ["O", "2i", 0.1056, 0.2652, 0.2092], ["O", "2i", 0.1254, 0.7196, 0.114], ["O", "2i", 0.4021, 0.5498, 0.857], ["N", "2i", 0.218, 0.9423, 0.4253], ["N", "2i", 0.2388, 0.139, 0.4722], ["N", "2i", 0.2626, 0.8742, 0.5442], ["N", "2i", 0.2952, 0.203, 0.6191], ["H", "2i", -0.0311, 0.1713, 0.1764], ["H", "2i", 0.1314, 0.7794, 0.2198], ["H", "2i", 0.1419, 0.6101, 0.5987], ["H", "2i", 0.1698, 0.2273, 0.2945], ["H", "2i", 0.2143, 0.5755, 0.4167], ["H", "2i", 0.2494, 0.8015, 0.0922], ["H", "2i", 0.3617, 0.4444, 0.7622], ["H", "2i", 0.3825, 0.6801, 0.8378], ["H", "2i", 0.4198, 0.6354, 0.573], ["S", "2i", 0.371, 0.0199, 0.8425]], "relaxed_in": "r²SCAN+rVV10", "starting_structure": "a measured one from the Crystallography Open Database"}, "ground_state": {"method": "r²SCAN+rVV10", "program": "dft", "energy_above_hull_meV_per_atom": 165, "magnetic_order": "none"}, "notes_on_the_results": {"notes": ["The second strongest line, at 3352 cm⁻¹, is 94% as strong as the strongest, so a small error could make them change places.", "The Born charges, as means over directions and each element's atoms, are 1.16 for Na, 0.54 for C, −1.09 for O, −0.41 for N, 0.40 for H and −0.90 for S. A line's dipole needn't follow from the mean Born charges, since their principal values run from 0.01 to 2.20 for C, from −1.78 to −0.77 for O, from −1.10 to 0.19 for N, from −0.05 to 1.37 for H and from −1.29 to −0.60 for S.", "The remaining notes are on the crystal's structure and ground state.", "Its volume ends 7% smaller than in the measured structure from which it began. The calculation leaves out thermal and zero-point expansion."]}, "run_times": {"this_property": ["r²SCAN+rVV10 finite-difference Γ-point phonons with their ground state (40 atoms, 30 k-points): 15 min on 16 vCPUs (Intel Xeon).", "r²SCAN DFPT permittivity and Born charges with their ground state (40 atoms, 30 k-points, further k-points of its own for the field's response): 24 s on 16 vCPUs (Intel Xeon).", "Together these used 4.1 vCPU-hours."]}}